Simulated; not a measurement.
{"formula": "Ba3GaAs3", "space_group": "Pnma", "property": "electric field gradients and quadrupole couplings", "method": {"name": "r²SCAN+rVV10", "program": "dft", "known_error": "In our tests on 74 crystals, 83 quadrupole couplings of various elements lay typically 10% from the measured ones, and within 25% four times in five, though small ones can be far off."}, "notes": ["The gradients are for atoms at rest. Vzz is the tensor's principal value of largest size. A coupling is the size of eQVzz/h, for the isotope's tabulated quadrupole moment Q (Stone, IAEA, INDC(NDS)-0833, 2021). A site's number counts its element's sites in the structure's order.", "The remaining notes are on the crystal's structure and ground state.", "A crystal with this formula and space group has been made, but this one began from another, predicted structure, and needn't have the same arrangement of atoms."], "caution": "Some of these results are doubtful; see the notes after them.", "structure": {"cell": {"a": 13.884, "b": 4.557, "c": 14.106}, "sites": [["Ba", "4c", 0.0847, 0.25, 0.1073], ["Ba", "4c", 0.2794, 0.25, 0.3001], ["Ba", "4c", 0.3703, 0.25, 0.9963], ["Ga", "4c", 0.0605, 0.25, 0.7053], ["As", "4c", 0.0339, 0.25, 0.3428], ["As", "4c", 0.0828, 0.25, 0.8805], ["As", "4c", 0.2262, 0.25, 0.6274]], "relaxed_in": "r²SCAN+rVV10", "starting_structure": "a guess, made by putting other elements into another crystal's structure, and relaxing or resizing it with learned potentials"}, "values": {"sites": {"Ba1": {"Vzz_1e21_V_per_m2": 3.44, "asymmetry": 0.87, "isotope": "137Ba", "quadrupole_coupling_size_MHz": 19.6, "highest_NQR_line_MHz": 11.0}, "Ba2": {"Vzz_1e21_V_per_m2": 11.1, "asymmetry": 0.09, "isotope": "137Ba", "quadrupole_coupling_size_MHz": 63.3, "highest_NQR_line_MHz": 31.7}, "Ba3": {"Vzz_1e21_V_per_m2": 11.6, "asymmetry": 0.07, "isotope": "137Ba", "quadrupole_coupling_size_MHz": 66.1, "highest_NQR_line_MHz": 33.1}, "Ga": {"Vzz_1e21_V_per_m2": -4.78, "asymmetry": 0.45, "isotope": "69Ga", "quadrupole_coupling_size_MHz": 19.7, "highest_NQR_line_MHz": 10.2}, "As1": {"Vzz_1e21_V_per_m2": -18.5, "asymmetry": 0.99, "isotope": "75As", "quadrupole_coupling_size_MHz": 139, "highest_NQR_line_MHz": 79.9}, "As2": {"Vzz_1e21_V_per_m2": 19.2, "asymmetry": 0.31, "Vzz_axis": "towards a neighbouring Ga", "isotope": "75As", "quadrupole_coupling_size_MHz": 144, "highest_NQR_line_MHz": 73.2}, "As3": {"Vzz_1e21_V_per_m2": 18.6, "asymmetry": 0.2, "Vzz_axis": "towards a neighbouring Ga", "isotope": "75As", "quadrupole_coupling_size_MHz": 140, "highest_NQR_line_MHz": 70.6}}}, "ground_state": {"method": "r²SCAN+rVV10", "program": "dft", "energy_above_hull_meV_per_atom": 42, "magnetic_order": "none"}, "notes_on_the_results": {"notes": ["By Löwdin's projections, As1's p orbital along the axis of Vzz holds 1.44 electrons, and the two across it 1.19 each on average; As2's p orbital along the axis of Vzz holds 1.12 electrons, and the two across it 1.40 each on average; As3's p orbital along the axis of Vzz holds 1.12 electrons, and the two across it 1.39 each on average. These counts move charge from anions to cations, so they compare only between sites with like neighbours, and to about 0.03 electron. In our tests such counts followed large changes of a gradient, but not always those of about 10%.", "Where the asymmetry is near 1, Vzz's sign and axis say little.", "The remaining notes are on the crystal's structure and ground state.", "The crystal lies 42 meV per atom above another structure of this formula, a measured one (COD 1540503) in space group Pnma too but with its atoms arranged differently.", "At its size, the gap in r²SCAN+rVV10 is typically 20 to 40% too narrow, by our tests, and can be under half the real one."]}, "run_times": {"this_property": ["r²SCAN+rVV10 single point with electric field gradients (28 atoms, 60 k-points): 35 s on 16 vCPUs (Intel Xeon).", "r²SCAN+rVV10 single point (28 atoms, 60 k-points): 57 s on 16 vCPUs (Intel Xeon).", "Together these used 25 vCPU-minutes."]}}